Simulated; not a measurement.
{"formula": "CoPt4Cu2", "space_group": "Cmmm", "property": "magnetic ground state among collinear orders", "method": {"name": "r²SCAN", "program": "dft", "known_error": "On metals of V to Ni other than oxides and halides in our tests, it told rightly whether a magnet has a net moment or is an antiferromagnet in 82 of 96, made strong magnets' net moments 14% too large on average, and gave moments to 13 of 22 that have no magnetic order. Its competing phases and elements may have used any of our builds. Put on one zero, their energies agreed within 0.13 meV per atom in nine of ten, but about one magnetic run in fifty ended in another state."}, "notes": ["The moments are spins alone, and a site's is that within a sphere whose radius is about 0.4 of its atom's shortest bond.", "A label such as Pt1 counts that element's sites, in the structure's order.", "The values with spin–orbit coupling rest on a further run, with no atom moved and the spins started along c. All the others leave it out.", "Moments that are too large can reverse the polarisation's sign, as they do in iron.", "r²SCAN puts the magnetic metals Cr, Fe and Co too low in energy beside many of their compounds, so one that has been made can seem unstable, most of all where that element is among its competing phases.", "In our tests r²SCAN made most magnetic metals' net moments too large, a few by over half. A weak moment can be several times too large, and even a large one may not be real."], "caution": "Some of these results are doubtful; see the notes after them.", "structure": {"cell": {"a": 3.943, "b": 18.302, "c": 2.681}, "sites": [["Co", "2a", 0, 0, 0], ["Pt", "4i", 0, 0.1535, 0], ["Pt", "4j", 0, 0.4281, 0.5], ["Cu", "4j", 0, 0.2859, 0.5]], "relaxed_in": "r²SCAN", "starting_structure": "a calculated one from the Alexandria database"}, "values": {"magnetic_order": "ferromagnetic", "kind_of_order_is_decided_in_this_method": true, "net_moment_μB_per_formula_unit": 2.83, "magnetisation_T": 0.34, "site_moments_μB": {"Co": 2.28, "Pt1": 0.1, "Pt2": 0.23}, "spin_polarisation_at_fermi_level_percent": -32, "with_spin_orbit": {"sizes_of_spin_moments_μB": {"Co": 2.27, "Pt": {"from": 0.12, "to": 0.24}}, "net_spin_moment_μB_per_formula_unit": 2.88}, "without_it_on_the_same_k_points": {"sizes_of_spin_moments_μB": {"Co": 2.3, "Pt": {"from": 0.14, "to": 0.27}}, "net_spin_moment_μB_per_formula_unit": 3.04}, "list_of_orders": [{"order": "parallel spins", "energy_meV_per_magnetic_atom": 0}, {"order": "spins opposed in none of the Co–Co pairs at 2.68 Å, none at 3.94 Å and all at 9.36 Å", "energy_meV_per_magnetic_atom": 2.2}, {"order": "spins opposed in none of the Co–Co pairs at 2.68 Å, half at 3.94 Å and 3/4 at 9.36 Å", "energy_meV_per_magnetic_atom": 48}, {"order": "spins opposed in none of the Co–Co pairs at 2.68 Å, all at 3.94 Å and half at 9.36 Å", "energy_meV_per_magnetic_atom": 71}, {"order": "spins opposed in all of the Co–Co pairs at 2.68 Å, none at 3.94 Å and none at 9.36 Å", "energy_meV_per_magnetic_atom": 108}]}, "ground_state": {"method": "r²SCAN", "program": "dft", "energy_above_hull_meV_per_atom": 92}, "notes_on_the_results": {"notes": ["By their coarse meshes of k-points, the list's energies can be several meV off.", "The polarisation is averaged over about 0.1 eV, and is negative since it favours the minority spin.", "This is the lowest state found from ten collinear starts. The list's distances and energies, per Co, are from rougher runs with fewer k-points, on the structure relaxed from parallel spins. With the full k-points, and relaxed only where that promised a gain, the best other state lies 5.8 meV per Co higher. The list leaves out further states, from +80 up."]}}